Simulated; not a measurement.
{"formula": "Pd14AuAl", "space_group": "Amm2", "property": "relaxed structure and formation energy", "method": {"name": "r²SCAN", "program": "dft", "known_error": "On alloys and other crystals with few anions or none in our tests, it missed measured formation enthalpies by 0.05 eV per atom and volumes by 1.5% on average. Its competing phases and elements may have used any of our builds. Put on one zero, their energies agreed within 0.13 meV per atom in nine of ten, but about one magnetic run in fifty ended in another state."}, "notes": ["A learned potential took the relaxation's first steps, and DFT finished it. No distortion of lower symmetry was looked for, except any that an order of spins or orbitals brings, so the crystal may be unstable against one.", "The values with spin–orbit coupling rest on a further run, with no atom moved and the spins started along c. All the others leave it out.", "The hull is built from a list of measured and predicted phases of these elements, in the same method. Most of those were relaxed by a learned potential and then loosely by DFT, which in a few left the potential's cell as it was.", "In our tests the cohesive energies of 22 transition metals missed by 0.4 eV per atom on average, and a compound carries its elements' errors in proportion.", "The states at the Fermi level are averaged over about 0.1 eV.", "A label such as Pd1 counts that element's sites, in the structure's order.", "The formation energy is relative to fcc Pd (ferromagnetic in r²SCAN, unlike the real metal; the moments lower that metal by about 10 meV per Pd atom), fcc Au and fcc Al.", "Our list of phases has no other structure of this formula, so none was compared."], "caution": "Some of these results are doubtful; see the notes after them.", "values": {"formation_energy_eV_per_atom": -0.15, "energy_above_hull_meV_per_atom": 37, "cohesive_energy_eV_per_atom": 4.18, "band_gap_eV": 0.0, "states_at_fermi_level_per_eV_per_atom": 1.15, "unenhanced_sommerfeld_coefficient_mJ_per_K2_per_mol_of_atoms": 2.72, "density_g_per_cm3": 11.85, "volume_Å3_per_atom": 15.02, "magnetic_order": "ferromagnetic", "kind_of_order_is_decided_in_this_method": false, "net_moment_μB_per_formula_unit": 3.46, "formation_energy_with_spin_orbit_eV_per_atom": -0.153, "band_gap_with_spin_orbit_eV": 0.0, "states_at_fermi_level_with_spin_orbit_per_eV_per_atom": 1.22, "dimensions_of_bonding": 3, "is_polar": true, "nearest_neighbours_Å": {"Pd–Al": 2.72, "Pd–Pd": 2.73, "Pd–Au": 2.75}, "neighbours": {"Pd1, Pd2 and Pd5": "12 Pd at 2.75 to 2.82 Å [anticuboctahedron]", "Pd3": "11 Pd at 2.75 to 2.79 Å and 1 Au at 2.79 Å [cuboctahedron]", "Pd4": "1 Al at 2.72 Å and 11 Pd at 2.73 to 2.82 Å [cuboctahedron]", "Pd6": "8 Pd (5 at 2.75 and 3 at 2.79 Å), 2 Au at 2.75 and 2.78 Å and 2 Al at 2.75 and 2.77 Å [anticuboctahedron]", "Pd7": "10 Pd at 2.73 to 2.81 Å, 1 Al at 2.74 Å and 1 Au at 2.76 Å [cuboctahedron]", "Au": "10 Pd at 2.75 to 2.79 Å and 2 Al at 2.77 Å [anticuboctahedron]", "Al": "10 Pd at 2.72 to 2.77 Å and 2 Au at 2.77 Å [anticuboctahedron]"}, "lowest_mixture_of_other_formulas": [{"formula": "Pd5Al", "space_group": "Pnma", "share_of_atoms": 0.375, "formation_energy_eV_per_atom": -0.463, "structure_is_from": "the Materials Project"}, {"formula": "Pd", "share_of_atoms": 0.375}, {"formula": "Pd3Au", "space_group": "Pm-3m", "share_of_atoms": 0.25, "formation_energy_eV_per_atom": -0.055, "structure_is_from": "the Materials Project"}], "energy_above_that_mixture_meV_per_atom": 37}, "structure": {"cell": {"a": 9.065, "b": 5.541, "c": 9.566}, "sites": [["Pd", "2a", 0, 0, 0], ["Pd", "2a", 0, 0, 0.4997], ["Pd", "4c", 0.2467, 0, 0.6661], ["Pd", "4c", 0.255, 0, 0.1687], ["Pd", "4d", 0, 0.2489, 0.2502], ["Pd", "4e", 0.5, 0.2479, 0.583], ["Pd", "8f", 0.2532, 0.2462, 0.4162], ["Au", "2b", 0.5, 0, 0.8317], ["Al", "2b", 0.5, 0, 0.3334]], "relaxed_in": "r²SCAN", "before_relaxation": {"source": "a calculated one from the Alexandria database", "space_group": "Amm2", "cell": {"a": 9.16, "b": 5.587, "c": 9.664}, "sites": [["Pd", "2a", 0, 0, 0], ["Pd", "2a", 0, 0, 0.4994], ["Pd", "4c", 0.247, 0, 0.6654], ["Pd", "4c", 0.2551, 0, 0.1682], ["Pd", "4d", 0, 0.2491, 0.25], ["Pd", "4e", 0.5, 0.2483, 0.5818], ["Pd", "8f", 0.2531, 0.2463, 0.4156], ["Au", "2b", 0.5, 0, 0.8307], ["Al", "2b", 0.5, 0, 0.3324]]}}, "notes_on_the_results": {"notes": ["The magnetic order is undecided, since the lowest states are too close to rank with confidence. DFT often gives a metal weak moments that the real one lacks, so this one's may not be real."]}, "run_times": {"relaxation_and_ground_state": ["The learned potential PET-MAD, first guess at the structure, which DFT may not use (16 atoms): 10 s on 4 vCPUs (AMD EPYC).", "r²SCAN single point, 2 runs (16 atoms): 37 s (144 k-points, light settings) and 71 s (48 k-points, spin-polarised) on 4 vCPUs (Intel Xeon).", "r²SCAN single point, 15 runs: from 18 s (16 atoms, 144 k-points, spin-polarised, light settings) to 7.3 min (32 atoms, 480 k-points, spin-polarised) on 16 vCPUs (Intel Xeon), summing to 17 min.", "r²SCAN relaxation (16 atoms, 180 k-points, spin-polarised, 5 steps): 46 s on 16 vCPUs (Intel Xeon).", "r²SCAN single point with band energies (16 atoms, 960 k-points, bands at 188 k-points, spin-polarised): 3.2 min on 16 vCPUs (Intel Xeon).", "r²SCAN single point with density of states (16 atoms, 108 k-points, 864-point k-mesh for the density of states, spin-polarised): 60 s on 16 vCPUs (Intel Xeon).", "r²SCAN+SOC single point with density of states (16 atoms, 108 k-points, 864-point k-mesh for the density of states): 3.3 min on 16 vCPUs (Intel Xeon).", "Together these used 6.9 vCPU-hours."]}}